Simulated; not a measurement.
{"step": "Ru(hfac)2(CO)2* → Ru(CF3C(O)CC(CF3)O)(hfac)(CO)2* + H*", "covered_by": "H*, 8 in the cell, or 5.0 a nm²", "abbreviations": {"hfac": "hexafluoroacetylacetonate, C5HO2F6"}, "face": "Ru(0001)", "about": "Part of a network of reactions for the thermal atomic layer deposition of Ru on itself. The slab was cut from the crystal at rev-vdW-DF2's lattice (a = 2.711, c = 4.276 Å), and is 6.4 Å thick, with its lowest 50% of atoms held. In rev-vdW-DF2's tests of this slab with Cl, CO and an adatom, a finer k-mesh than the energies' moved an energy of adsorption by up to 0.01 eV (0.5%), a wider cell (where the site was the same) by 0.01 eV (0.6%), and more held layers by 0.07 eV (3.3%), where the percentages are of those energies' mean size.", "method": "Plane-wave PAW DFT in our DFT code. rev-vdW-DF2 made the structures and vibrations, from starts that learned potentials proposed, and r²SCAN+rVV10, optB88-vdW and RPBE are single points on those structures. optB88-vdW is close kin to rev-vdW-DF2, so their agreement shows little. RPBE has no dispersion, so it binds large fragments too weakly, to the slab and to each other. A star marks what is adsorbed. Energies are electronic, with no zero-point energy unless they say so. PET-MAD ran with D3 dispersion. The slab is Ru100, with its lowest 50 atoms held, in a cell of 1.59 nm² by 27.5 Å, with a dipole correction. Its k-mesh is 2×2 shifted for structures and 3×3 shifted for energies, which are extrapolated from a Gaussian smearing of 0.2 eV. Each energy had a search for lower electronic states. rev-vdW-DF2's also tested for a magnet, and the other methods have spin only where it found one. In a bond or a structure the slab's atoms are marked (s) and the layer's (l), and z is from the slab's highest atom under the layer alone. Atoms count as bonded within 1.22 times the sum of their covalent radii plus 0.1 Å, and hollows of different stacking aren't told apart. Wavenumbers are with the slab held still, so by the reduced mass the stretch of a bond to one of its atoms is too low, by up to about half where that atom is much the lighter. The layer is held still too, so the stretch of a heavy atom's bond to one of its light atoms can be several times too low. The layer's copies are spectators, and whatever the equation names is added to them. Every structure has that same count, which stay whole on the slab but are arranged anew, and its energy is taken against the layer alone, as its own search arranged it, which needn't be the lowest way. What is added can squeeze the spectators into the rest of a small cell, which can cost more than on a wide face at this coverage. Only a metal atom that is added, bare or in a complex, may bond to spectators, and not if one of its ligands is their like. Any other bond to one counts as another species, and so as another step. Whether such a layer would form, or last at a process's temperature, isn't tested here. Each reactant and product is at its lowest found, in a cell of its own with the whole layer. But Ru(hfac)2(CO)2* was sought by landing the free molecule, so a lower form may lie behind a barrier. A path may pass through such a form, and the values still count from the given one.", "the_layer_alone_in_rev-vdW-DF2": {"copies_by_their_bonds": {"H to 3 Ru": 8}}, "search": "The learned potential PET-MAD began 18 scans and 40 guesses with the bonds half made, tried tops in 64 further arrangements of the spectators, and refined the lowest. A further search put DFT's top on the clean face among the spectators. DFT tried only the lowest few paths, and a lower one may exist. Moves between sites, of the spectators too, are taken to be faster than the step.", "known_errors": ["Against 15 barriers of small molecules on Ru, Rh, Ir and NiAl, derived from measurements (three are those of functionals that match molecular beams, one of them RPBE), the mean absolute error was 0.41 eV (46% of the mean size) in rev-vdW-DF2, 0.50 (55%) in r²SCAN+rVV10, 0.35 (39%) in optB88-vdW and 0.16 (18%) in RPBE. On average rev-vdW-DF2 put the 7 from the gas 0.56 eV (77%) too low, the 5 splittings on the surface 0.29 eV (31%) too low and the 3 recombinations 0.28 eV (22%) too high. In rev-vdW-DF2, 29 differences between them of over 0.2 eV (0.87 on average) were 58% off, and 86% had the right sign. So rev-vdW-DF2 missed our pass mark (0.2 eV and 25%, with differences under 50% off and 85% right in sign). RPBE met it. Trends between faces are barely tested. No measured case had a halogen, a precursor or a large ligand, or was on Mo or a silicide.", "In all 26 whole reactions that were checked against tabulated enthalpies (of metal halides, carbonyls and RuO₄), all four methods put the way from the gaseous precursor to the film too far uphill, by a mean 1.6 to 1.9 eV a molecule (47% to 57% of the mean size). Their spread doesn't show this error, and how it's shared among the steps is unknown.", "That check is of clean faces. Among spectators only two values were checked, water's binding among O on Ru and CO's barrier to burning among O on Rh (with 0.44 of a layer, against the measured 0.5), and the mean absolute error was 0.18 eV (20% of the mean size) in rev-vdW-DF2, 0.33 (37%) in r²SCAN+rVV10, 0.18 (21%) in optB88-vdW and 0.27 (30%) in RPBE. These are too few for a pass.", "A lower arrangement may exist. A fragment that is no step's reactant has seldom had such a start.", "Of 161 random states and tops on covered faces, a search twice as long from another seed found one lower by over 0.1 eV for 29 (18%), by 1.12 eV at most, and only a higher one for 25. It found one for 1 of the 2 that had none.", "In 14 random cases with no spin in the narrower cells, VASP's r²SCAN+rVV10 gave the saddles' heights over their two ends within 0.008 eV of this program's on average (1.0% of their mean size), and 0.04 eV at worst."], "outcome": "The top is a saddle that was converged on DFT's forces, with a negative curvature along its mode. DFT relaxations from its two sides gave the structures before and after it. Those could stop at 0.05 eV/Å, so either may be a shelf and no true minimum.", "top_above_the_reactants_eV": {"covered": {"rev-vdW-DF2": 0.87, "r²SCAN+rVV10": 0.92, "optB88-vdW": 0.94, "RPBE": 1.07, "range": "0.20 eV, 21% of their mean size (0.07 eV without RPBE)"}, "clean": {"rev-vdW-DF2": 1.19, "r²SCAN+rVV10": 1.27, "optB88-vdW": 1.27, "RPBE": 1.25}}, "top_above_the_free_molecule_eV": {"covered": {"rev-vdW-DF2": -2.21, "r²SCAN+rVV10": -3.25, "optB88-vdW": -2.29, "RPBE": 2.48, "range": "5.73 eV, 224% of their mean size (1.04 eV without RPBE)", "signs": "differ, but only by RPBE's"}, "clean": {"rev-vdW-DF2": -2.16, "r²SCAN+rVV10": -3.19, "optB88-vdW": -2.21, "RPBE": 2.28}}, "rise_of_the_top_from_the_clean_face_eV": {"rev-vdW-DF2": -0.06, "r²SCAN+rVV10": -0.06, "optB88-vdW": -0.08, "RPBE": 0.2, "range": "0.28 eV, of values near zero (0.02 eV without RPBE)", "signs": "differ, but only by RPBE's"}, "rates": {"about": "By transition-state theory, at kT/h over the highest in free energy of the top and the two sides, with no tunnelling, diffusion or count of equivalent paths. Where two fragments meet, a constant is per site, and is to be multiplied by both coverages. The adsorbate's atoms vibrate harmonically on a rigid slab, with imaginary modes and those under 50 cm⁻¹ raised to that, which understates the entropy of what is loosely bound. They leave out the layer's own vibrations and the entropy of its arrangements. The products apart have no energy here, so no rise to them is counted.", "°C": [200, 300, 400], "forward": {"rev-vdW-DF2_zero_point_change_to_the_top_eV": -0.18, "rev-vdW-DF2_prefactor_over_the_top_at_300_°C_per_s": "1.1e+13", "log10_rate_constant_per_s": {"rev-vdW-DF2": [5.6, 7.0, 8.0], "r²SCAN+rVV10": [5.1, 6.6, 7.7], "optB88-vdW": [4.9, 6.4, 7.4], "RPBE": [3.5, 5.3, 6.5], "range": [2.1, 1.7, 1.5], "range_without_RPBE": [0.7, 0.6, 0.6]}}, "from_the_gas": {"about": "Of an ideal gas that is trapped at every collision, and then either leaves or takes this step, on 15 sites a nm². It assumes a free way to where the path begins, which may be a ready hole in the layer, so the real chance may be orders of magnitude lower.", "collisions_per_site_and_s_at_10_Pa": [3400.0, 3100.0, 2800.0], "log10_chance_per_collision_if_the_way_in_is_free": {"rev-vdW-DF2": [0.0, 0.0, 0.0], "r²SCAN+rVV10": [0.0, 0.0, 0.0], "optB88-vdW": [0.0, 0.0, 0.0], "RPBE": [-32.3, -28.0, -24.9], "range": [32.3, 28.0, 24.9], "range_without_RPBE": [0.0, 0.0, 0.0]}}}, "in_rev-vdW-DF2": {"apart": {"Ru(hfac)2(CO)2*": "O to 1 Ru (×3); C to 1 Ru (×5)", "H*": "H to 3 Ru"}, "along_the_path": {"before": {"eV_against_the_top_on_the_structures_mesh": -0.84, "parting_C22–H23_Å": 1.11, "bonded": "O to 1 Ru (×3); C to 1 Ru (×5)"}, "top": {"eV_against_the_top_on_the_structures_mesh": 0.0, "parting_C22–H23_Å": 1.71, "bonded": "O to 1 Ru (×3); C to 1 Ru (×4); C to 2 Ru; H to 1 Ru"}, "after": {"eV_against_the_top_on_the_structures_mesh": -0.67, "parting_C22–H23_Å": 3.16, "bonded": "O to 1 Ru (×3); C to 1 Ru (×4); C to 2 Ru; H to 3 Ru"}}, "at_the_top": {"bonds_to_the_slab_Å": {"O6–Ru(s)": [2.24], "C7–Ru(s)": [2.2], "C8–Ru(s)": [2.28], "C10–Ru(s)": [2.18], "O11–Ru(s)": [2.13], "C22–Ru(s)": [2.17, 2.29], "H23–Ru(s)": [1.67], "C24–Ru(s)": [2.12], "O25–Ru(s)": [2.05]}, "own_bonds_Å": {"Ru1–C2": 1.86, "C2–O3": 1.15, "Ru1–C4": 1.87, "C4–O5": 1.15, "Ru1–O6": 2.14, "O6–C7": 1.39, "C7–C8": 1.45, "C8–C10": 1.47, "Ru1–O11": 2.16, "C10–O11": 1.41, "C10–C12": 1.53, "C12–F13": 1.36, "C12–F14": 1.37, "C12–F15": 1.35, "C7–C16": 1.52, "C16–F17": 1.35, "C16–F18": 1.39, "C16–F19": 1.35, "Ru1–O20": 2.08, "O20–C21": 1.28, "C21–C22": 1.45, "C22–C24": 1.51, "Ru1–O25": 2.17, "C24–O25": 1.43, "C24–C26": 1.53, "C26–F27": 1.36, "C26–F28": 1.36, "C26–F29": 1.35, "C21–C30": 1.54, "C30–F31": 1.34, "C30–F32": 1.37, "C30–F33": 1.35}, "bader_charge_e": -1.95, "bader_charges_e": {"Ru1": 1.29, "C2": 0.98, "O3": -1.08, "C4": 1.01, "O5": -1.08, "O6": -1.01, "C7": 0.44, "C8": -0.12, "C10": 0.39, "O11": -1.02, "C12": 1.71, "F13": -0.62, "F14": -0.64, "F15": -0.64, "C16": 1.7, "F17": -0.64, "F18": -0.63, "F19": -0.62, "O20": -1.04, "C21": 0.79, "C22": -0.26, "C24": 0.36, "O25": -1.0, "C26": 1.72, "F27": -0.62, "F28": -0.64, "F29": -0.64, "C30": 1.76, "F31": -0.62, "F32": -0.65, "F33": -0.61}, "work_function_eV": {"the_layer_alone": 5.3, "with_it": 5.59}, "wavenumbers_cm-1": "902i 26 41 48 54 56 59 64 67 71 77 86 90 92 97 106 114 118 124 137 152 162 179 185 195 218 231 234 239 253 256 279 299 305 331 343 362 382 401 417 430 434 442 454 460 468 489 493 495 500 509 513 521 526 540 550 558 567 569 594 609 620 622 648 681 681 685 730 738 762 775 779 851 866 917 943 944 986 1007 1034 1042 1065 1075 1090 1101 1101 1113 1142 1157 1172 1198 1220 1263 1379 1394 1772 1988 2050 3069", "to_the_nearest_spectators_Å": ["F29–H(l) 2.61", "F28–H(l) 2.76", "F32–H(l) 2.91"], "structure_Å": "Ru1 0.00 0.00 3.16; C2 0.94 0.65 4.62; O3 1.44 0.91 5.63; C4 -0.17 -1.56 4.17; O5 -0.21 -2.53 4.79; O6 1.78 -0.61 2.13; C7 2.83 0.30 2.14; C8 2.71 1.74 2.14; H9 3.55 2.28 2.58; C10 1.46 2.51 2.00; O11 0.30 1.73 1.90; C12 1.29 3.67 3.00; F13 0.93 3.25 4.23; F14 0.31 4.54 2.62; F15 2.43 4.38 3.13; C16 3.98 -0.27 2.97; F17 5.04 0.55 3.06; F18 4.45 -1.46 2.44; F19 3.58 -0.57 4.22; O20 -1.72 1.08 3.61; C21 -2.70 1.37 2.85; C22 -3.23 0.55 1.78; H23 -4.93 0.68 1.82; C24 -2.81 -0.91 1.89; O25 -1.39 -1.08 1.90; C26 -3.42 -1.69 3.06; F27 -3.08 -1.19 4.28; F28 -4.78 -1.68 3.02; F29 -3.01 -2.99 3.06; C30 -3.36 2.66 3.38; F31 -2.44 3.59 3.69; F32 -4.24 3.23 2.51; F33 -4.06 2.36 4.50; Ru(s) 1.86 -1.34 0.02; Ru(s) 3.28 0.94 0.08; Ru(s) 1.86 3.27 -0.01; Ru(s) 0.48 1.01 -0.10; Ru(s) -4.80 0.91 0.17; Ru(s) -2.21 1.03 -0.07; Ru(s) -3.49 -1.40 -0.06; Ru(s) -0.85 -1.38 -0.06; H(l) -3.59 -4.54 1.04; H(l) -6.24 -2.96 1.06; H(l) -6.18 4.86 1.07"}}, "notes": ["In RPBE the reactant lies above the free molecule at this structure, so barriers and rates from that state mean little there."], "doubts": ["The barrier to getting through the layer from the gas has no estimate here, and may be what limits this step."], "run_times": ["a search for a fragment's layers with the learned potential PET-MAD (138 atoms): 2,236 s on 16 vCPUs (AMD EPYC).", "anneals by molecular dynamics, and relaxations with a learned potential, and not DFT (108 atoms): 97 s on one shared H100.", "relaxations with a learned potential, and not DFT (108 atoms): 1 s on one shared H100.", "rev-vdW-DF2 relaxation of a slab in our DFT code, 5 runs (108 atoms): 61 to 115 s each on 16 vCPUs (AMD EPYC).", "rev-vdW-DF2 single point on a slab in our DFT code, with a search for lower electronic states, 3 runs (108 atoms): 52 to 972 s each on 16 vCPUs (AMD EPYC).", "a search for a fragment's poses with the learned potential PET-MAD (133 atoms): 2,227 s on 16 vCPUs (AMD EPYC).", "a search for a step's saddles with the learned potential PET-MAD, 3 runs (133 to 141 atoms): 578 to 1,659 s each on 16 vCPUs (AMD EPYC, Intel Xeon).", "a search for a fragment's poses among spectators with the learned potential PET-MAD (141 atoms): 2,308 s on 16 vCPUs (Intel Xeon).", "rev-vdW-DF2 search for a saddle and its ends in our DFT code, with the learned potential PET-MAD choosing the steps, 3 runs (141 atoms): 2,040 to 4,068 s each on 16 vCPUs (Intel Xeon).", "r²SCAN+rVV10 single point on a slab in our DFT code, with a search for lower electronic states, 2 runs (108 to 141 atoms): 416 to 712 s each on 16 vCPUs (AMD EPYC, Intel Xeon).", "optB88-vdW single point on a slab in our DFT code, with a search for lower electronic states, 2 runs (108 to 141 atoms): 87 to 157 s each on 16 vCPUs (AMD EPYC).", "RPBE single point on a slab in our DFT code, with a search for lower electronic states, 2 runs (108 to 141 atoms): 66 to 197 s each on 16 vCPUs (AMD EPYC, Intel Xeon).", "a run of our DFT code that needed more memory (141 atoms): 422 s on 16 vCPUs (AMD EPYC).", "rev-vdW-DF2 single point on a slab in our DFT code, with a search for lower electronic states (141 atoms): 469 s on 32 vCPUs (AMD EPYC).", "rev-vdW-DF2 force constants of an adsorbate by finite differences in our DFT code, 6 runs (141 atoms): 1,256 to 4,864 s each on 16 vCPUs (AMD EPYC, Intel Xeon)."]}